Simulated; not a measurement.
{"material": "amorphous Nb₆₆Ta₁₃Zn₈Te₁₃ oxide", "family": "optical oxide films and glasses", "design": {"base": "Nb", "second": "Te", "second_percent": 13, "third": "Zn", "third_percent": 8, "fourth": "Ta", "fourth_percent": 13}, "nominal_atomic_percent": {"Nb": 19.91, "O": 69.83, "Ta": 3.92, "Te": 3.92, "Zn": 2.41}, "method": "One cell of this glass, which learned potentials quenched from the melt and DFT then relaxed. One cell's values scatter about the glass's. Springs kept the hot anions from pairing. So fast a quench leaves more disorder than a real glass has, and the composition may really crystallise or unmix. VASP then calculated the cells in r²SCAN+rVV10 at one k-point, without spin. A cell counts as relaxed if no force is over 0.15 eV/Å. A learned potential proposes how the ions follow a strain or a field, and directions in which it slides are pinned. That can leave one cell's modulus a fifth too high. The moduli are Voigt's averages, an upper bound. Neighbours are counted within 1.32 times the cation's usual distance to its three nearest anions, and their means are over the cations. The mean bond length averages each kind of bond's median. The formation energy is from the elements' crystals and molecules, whose runs had their own cutoff and k-meshes, with no correction. The electrons' responses are plain r²SCAN's. The spectrum is of independent electrons on a finer mesh, with the empty bands raised by HSE06's shift. Tauc's line is fitted where α is 30,000 to 200,000 per cm, and no gap is given where it ends well below the cells' lowest transitions. The index is at 633 nm, from ε∞ in a finite field, with that spectrum's dispersion.", "check_against_measurements": {"summary": "Against measurements on dense films and bulk glasses of oxides and oxynitrides, this method's mean error, and its root-mean-square error in a change, were: density 1% low and 5% (45 cases); Young's modulus 18% low and 21% (29 cases); index 1% high and 3% (34 cases); dielectric constant κ 3% low and 37% (76 cases); Tauc gap 13% low and 23% (31 cases, and 1 with no value). Over amorphous materials of all sorts, they were 1% high and 2% for 50 bond lengths, and 1% high and 13% for 53 coordination numbers. No formation energy or thermal conductivity was compared.", "properties": {"density": {"bar": "met", "least_change_taken_as_resolved": "12%"}, "Young's modulus": {"bar": "missed, with an error in a change of 21% (23% among films), against a bar of 11% and 64% for predicting no change", "least_change_taken_as_resolved": "26%"}, "refractive index": {"bar": "missed, with an error in a change of 4.1% among films, against a bar of 3.5% and 19% for predicting no change", "least_change_taken_as_resolved": "7%"}, "dielectric constant κ": {"bar": "missed, with an error in a change of 37% (45% among films), against a bar of 15% and 90% for predicting no change", "least_change_taken_as_resolved": "57%"}, "Tauc gap": {"bar": "missed, with an error in a change of 23%, against a bar of 9% and 39% for predicting no change", "least_change_taken_as_resolved": "26%"}, "mean bond length": {"bar": "missed, with an error in a change of 2.7% among films, against a bar of 2% and 22% for predicting no change", "least_change_taken_as_resolved": "4%"}, "mean coordination number": {"bar": "missed, with an error in a change of 13% (15% among films), against a bar of 10% and 69% for predicting no change", "least_change_taken_as_resolved": "17%"}}}, "atoms_in_the_cell": {"Nb": 20, "O": 70, "Ta": 4, "Te": 4, "Zn": 2}, "density_g_per_cm3": 5.051, "youngs_modulus_gpa": 86.726, "mean_coordination": 5.5, "mean_bond_length_angstrom": 1.961, "formation_energy_ev_per_atom": -2.621, "bulk_modulus_gpa": 53.492, "shear_modulus_gpa": 35.261, "failures": [], "structure_from_the_learned_potential": {"cubic_cell_side_angstrom": 11.23, "positions_angstrom": {"Nb": [[3.318, 8.839, 9.626], [1.896, 3.973, 3.801], [5.137, 9.061, 2.601], [11.037, 4.256, 9.645], [0.654, 0.971, 5.124], [4.564, 9.341, 6.37], [5.007, 4.504, 3.205], [9.605, 7.331, 6.163], [8.695, 0.069, 0.584], [3.822, 6.786, 0.756], [2.8, 7.406, 4.472], [8.925, 9.997, 8.546], [9.899, 3.797, 5.491], [7.874, 9.54, 4.933], [0.372, 1.579, 1.916], [6.595, 7.846, 10.55], [7.464, 1.636, 3.686], [10.123, 7.783, 11.199], [2.049, 5.716, 7.757], [2.407, 3.509, 0.303]], "O": [[4.63, 2.033, 7.671], [8.182, 0.582, 7.625], [3.603, 7.703, 2.433], [0.064, 8.009, 1.486], [5.016, 5.432, 1.571], [9.947, 5.722, 5.212], [6.456, 5.086, 7.0], [9.548, 9.799, 1.074], [4.49, 6.235, 4.319], [8.334, 0.066, 4.512], [10.057, 8.879, 9.663], [3.25, 10.848, 10.319], [4.381, 9.563, 8.165], [10.855, 6.285, 10.57], [1.929, 4.283, 9.454], [7.422, 8.949, 9.304], [6.872, 6.186, 9.613], [0.5, 3.698, 0.117], [2.672, 8.428, 0.146], [2.564, 5.531, 0.427], [5.766, 7.917, 1.2], [4.29, 10.422, 1.699], [9.139, 4.512, 9.721], [5.945, 2.827, 3.172], [1.385, 8.371, 3.707], [9.474, 8.505, 4.573], [0.23, 5.322, 7.972], [6.345, 9.859, 6.045], [6.582, 5.073, 4.119], [2.0, 1.708, 4.063], [8.662, 9.153, 6.865], [2.539, 8.884, 6.094], [8.871, 0.148, 9.979], [8.003, 1.361, 2.006], [10.248, 1.353, 0.724], [1.997, 1.655, 0.838], [3.365, 4.293, 7.438], [10.458, 1.902, 6.022], [2.195, 6.352, 6.007], [6.384, 1.765, 5.824], [10.925, 2.614, 8.901], [8.271, 7.483, 0.247], [7.07, 3.14, 8.685], [4.03, 11.166, 5.867], [2.614, 7.128, 8.742], [8.672, 3.04, 4.265], [1.036, 10.692, 1.966], [10.745, 0.941, 3.467], [1.988, 5.796, 3.54], [5.794, 0.355, 3.734], [4.899, 7.453, 6.506], [10.617, 10.651, 7.818], [8.987, 3.904, 7.026], [3.181, 3.653, 2.054], [8.822, 6.473, 7.675], [11.18, 8.121, 6.768], [7.504, 7.369, 5.477], [4.635, 7.155, 10.261], [0.676, 3.834, 5.258], [3.693, 3.864, 4.493], [0.385, 10.327, 5.063], [3.764, 2.835, 10.267], [1.749, 9.503, 8.709], [5.176, 9.422, 10.489], [6.91, 10.654, 0.57], [0.504, 3.354, 2.595], [4.265, 8.889, 4.326], [1.547, 0.452, 6.763], [6.054, 0.431, 9.23], [6.898, 9.126, 3.37]], "Ta": [[1.025, 9.806, 6.996], [7.818, 5.026, 8.459], [6.075, 6.222, 5.597], [6.552, 1.612, 7.85]], "Te": [[5.169, 0.071, 10.935], [11.177, 9.349, 2.898], [4.665, 1.377, 4.882], [3.013, 2.695, 8.458]], "Zn": [[2.476, 10.406, 0.817], [10.012, 1.365, 7.856]]}}, "structure_relaxed_by_dft": {"cubic_cell_side_angstrom": 11.261, "positions_angstrom": {"Nb": [[3.299, 8.946, 9.715], [1.889, 3.982, 3.828], [5.117, 9.141, 2.606], [11.045, 4.321, 9.658], [0.595, 1.016, 5.145], [4.552, 9.319, 6.419], [4.985, 4.404, 3.162], [9.673, 7.325, 6.188], [8.81, 0.085, 0.543], [3.918, 6.808, 0.753], [2.904, 7.379, 4.529], [8.944, 10.02, 8.522], [9.879, 3.764, 5.509], [7.875, 9.471, 4.908], [0.358, 1.632, 2.028], [6.624, 7.926, 10.593], [7.473, 1.575, 3.708], [10.172, 7.835, 11.21], [2.032, 5.802, 7.808], [2.406, 3.582, 0.291]], "O": [[4.662, 2.188, 7.709], [8.163, 0.567, 7.647], [3.666, 7.749, 2.42], [0.143, 8.034, 1.447], [5.068, 5.388, 1.565], [10.025, 5.688, 5.275], [6.384, 5.163, 7.088], [9.671, 9.861, 1.054], [4.513, 6.177, 4.163], [8.295, 0.009, 4.552], [10.086, 8.9, 9.659], [3.329, 10.938, 10.331], [4.551, 9.107, 8.215], [10.855, 6.301, 10.594], [1.924, 4.332, 9.464], [7.463, 9.029, 9.319], [6.929, 6.25, 9.666], [0.533, 3.725, 0.099], [2.71, 8.353, 0.11], [2.643, 5.526, 0.423], [5.792, 7.963, 1.192], [4.329, 10.515, 1.651], [9.143, 4.538, 9.734], [5.9, 2.704, 3.174], [1.489, 8.393, 3.739], [9.474, 8.436, 4.57], [0.203, 5.384, 8.011], [6.367, 9.676, 6.057], [6.546, 4.914, 4.201], [1.899, 1.685, 3.957], [8.717, 9.15, 6.851], [2.553, 8.977, 6.129], [9.021, 0.187, 9.967], [7.991, 1.251, 2.027], [10.274, 1.419, 0.8], [1.994, 1.665, 0.902], [3.369, 4.393, 7.482], [10.428, 1.902, 6.107], [2.156, 6.408, 6.025], [6.374, 1.769, 5.826], [10.928, 2.675, 8.914], [8.319, 7.588, 0.24], [7.092, 3.151, 8.731], [4.215, 11.221, 6.191], [2.548, 7.194, 8.824], [8.657, 2.984, 4.274], [1.076, 10.739, 2.024], [10.677, 0.97, 3.513], [2.009, 5.799, 3.578], [5.74, 0.246, 3.833], [4.651, 7.367, 6.213], [10.659, 10.7, 7.832], [8.928, 3.932, 7.013], [3.171, 3.666, 2.091], [8.829, 6.475, 7.672], [11.232, 8.158, 6.794], [7.477, 7.307, 5.476], [4.713, 7.163, 10.302], [0.658, 3.739, 5.271], [3.68, 3.81, 4.518], [0.329, 10.393, 5.107], [3.726, 2.862, 10.281], [1.822, 9.657, 8.699], [5.2, 9.496, 10.529], [7.017, 10.646, 0.456], [0.471, 3.429, 2.584], [4.253, 9.005, 4.316], [1.583, 0.503, 6.72], [6.007, 0.423, 9.197], [6.902, 9.108, 3.34]], "Ta": [[1.026, 9.879, 6.987], [7.804, 5.062, 8.489], [6.045, 6.16, 5.564], [6.549, 1.644, 7.863]], "Te": [[5.283, 0.095, 10.968], [0.068, 9.326, 2.876], [4.663, 1.309, 4.966], [3.01, 2.779, 8.455]], "Zn": [[2.536, 10.97, 0.834], [9.998, 1.365, 7.962]]}}, "run_times": ["melt and quench on the learned potential PET-MAD-S 1.6 (with VASP's single points, to correct its pressure), 6 runs (100 to 102 atoms): 6,526 to 7,061 s each on 4 vCPUs (AMD EPYC).", "r²SCAN+rVV10 relaxation in VASP, 6 runs (100 to 102 atoms): 857 to 3,128 s each on 16 vCPUs (AMD EPYC, Intel Xeon).", "r²SCAN response to a field in VASP, 4 runs (100 to 102 atoms): 2,947 to 4,434 s each on 16 vCPUs (AMD EPYC, Intel Xeon).", "r²SCAN response to a field in VASP (again, by damped steps, as the Born charges had missed their sum rule) (100 atoms): 4,936 s on 16 vCPUs (AMD EPYC).", "r²SCAN+rVV10 force constants in VASP, 4 runs (100 to 102 atoms): 1,043 to 2,090 s each on 16 vCPUs (AMD EPYC).", "r²SCAN+rVV10 elastic constants in VASP, 6 runs (100 to 102 atoms): 1,765 to 3,091 s each on 16 vCPUs (AMD EPYC).", "HSE06 levels in VASP, 4 runs (100 to 102 atoms): 281 to 408 s each on 16 vCPUs (AMD EPYC).", "r²SCAN optical spectrum in VASP, 4 runs (100 to 102 atoms): 647 to 1,638 s each on 16 vCPUs (AMD EPYC, Intel Xeon)."]}